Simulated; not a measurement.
{"formula": "C17H10N4O5", "space_group": "C2/c", "property": "effective masses", "method": {"name": "r²SCAN+rVV10 without spin–orbit coupling or phonons, as the bare bands' conductivity masses, averaged over each edge's carriers at 300 K", "program": "The DFT code and BoltzTraP2 26.3.1"}, "notes": ["A carrier's mass is the harmonic mean over directions.", "The distance to the next band is the least at one k-point, among the states within 0.1 eV of the edge.", "A density-of-states mass gives the effective density of states at 300 K, and can lie under the conductivity mass where a band isn't parabolic.", "Coordinates of k are in the reciprocal axes of the conventional cell.", "The remaining notes are on the crystal's structure and ground state.", "In a crystal of molecules, the gap in r²SCAN+rVV10 was typically 35 to 45% narrower than by G₀W₀ in our tests."], "values": {"electron_mass_mₑ": 4.8, "electron_masses_by_direction_mₑ": {"at 3° from c": 1.7, "at 3° from the normal to the bc plane": 46, "along b": 48}, "electron_density_of_states_mass_mₑ": 9.3, "effective_density_of_conduction_states_at_300_K_per_cm3": 7.1e+20, "conduction_bottom_at": "zone-boundary point k = (1, 0, 0)", "distance_to_the_next_conduction_band_eV": 0.06, "hole_mass_mₑ": 13, "hole_masses_by_direction_mₑ": {"at 14° from [101]": 7.4, "along b": 19, "at 10° from [10−1]": 21}, "hole_density_of_states_mass_mₑ": 11, "effective_density_of_valence_states_at_300_K_per_cm3": 9.3e+20, "valence_top_at": "near k = (0.75, 0, −0.44)", "distance_to_the_next_valence_band_eV": 0.0}, "structure": {"cell": {"a": 11.142, "b": 10.438, "c": 11.868, "beta": 109.57}, "sites": [["C", "4e", 0, 0.095, 0.25], ["C", "8f", 0.0444, 0.0938, 0.8909], ["C", "8f", 0.0786, 0.0255, 0.3595], ["C", "8f", 0.0836, 0.2735, 0.0357], ["C", "8f", 0.1156, 0.1479, 1.0006], ["C", "8f", 0.1848, 0.0905, 0.4378], ["C", "8f", 0.2133, 0.36, 0.8073], ["C", "8f", 0.2199, 0.081, 0.0794], ["C", "8f", 0.2448, 0.4615, 0.4537], ["H", "8f", 0.0391, 0.1443, 0.6659], ["H", "8f", 0.079, 0.3794, 0.6526], ["H", "8f", 0.1457, 0.4055, 0.1694], ["H", "8f", 0.1619, 0.4123, 0.395], ["H", "8f", 0.2106, 0.1824, 0.4101], ["O", "4e", 0, 0.2123, 0.25], ["O", "8f", 0.0093, 0.3399, 0.5223], ["O", "8f", 0.1223, 0.4283, 0.729], ["N", "8f", 0.1653, 0.3184, 0.1405], ["N", "8f", 0.2381, 0.2453, 0.7785]], "relaxed_in": "r²SCAN+rVV10", "starting_structure": "a measured one from the Crystallography Open Database"}, "ground_state": {"method": "r²SCAN+rVV10", "program": "dft", "energy_above_hull_meV_per_atom": 240, "magnetic_order": "none"}, "notes_on_the_results": {"notes": ["The remaining notes are on the crystal's structure and ground state.", "Its volume ends 6% smaller than in the measured structure from which it began. The calculation leaves out thermal and zero-point expansion."], "on_the_method": {"known_error": "We have no test on crystals of molecules or on bands as narrow as its electrons' and holes', whose masses depend strongly on the functional, and whose real carriers often hop as small polarons."}}, "run_times": {"this_property": ["r²SCAN+rVV10 single point with band energies, 6 runs (72 atoms, 18 k-points): from 15 s (bands at 1 k-point) to 2.2 min (bands at 320 k-points) on 16 vCPUs, summing to 8.1 min.", "BoltzTraP2, band interpolation and Boltzmann transport (72 atoms, 6 bands, 481 irreducible k-points): 4 s on 4 vCPUs (AMD EPYC).", "Together these used 2.2 vCPU-hours."]}}